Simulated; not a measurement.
{"formula": "Cs2UO2F4", "space_group": "C2/m", "property": "Bader charges", "method": {"name": "r²SCAN, with Bader's analysis of the density", "program": "our DFT code", "known_error": "In our tests on over 100 crystals, our DFT code's and VASP's mean charges of an element differed by 0.01 e in the median, and by about 0.3 e at most, in perchlorates, where our DFT code's match a calculation with all the electrons."}, "notes": ["A Bader charge is not an oxidation state: in a salt it's usually smaller, and in an alloy it also counts how the atoms share the space.", "Our own script averages the atoms' charges, and gives any maximum of the density on a bond between two like atoms of a non-metal or metalloid to those atoms.", "The values leave out spin–orbit coupling.", "The remaining notes are on the crystal's structure and ground state.", "Where empty 5f levels set the gap, that in r²SCAN can be far narrower than a hybrid functional's, and we haven't tested it against measurement.", "With spin–orbit coupling a gap in r²SCAN is usually too narrow, so it needn't be nearer the real one than the gap without."], "values": {"mean_charges_e": {"Cs": 0.93, "U": 3.14, "O": -0.98, "F": -0.76}, "mean_basin_volumes_Å3": {"Cs": 34.4, "U": 14.7, "O": 17.5, "F": 16.5}}, "structure": {"cell": {"a": 11.098, "b": 6.678, "c": 4.981, "beta": 91.66}, "sites": [["Cs", "4i", 0.3361, 0, 0.6966], ["U", "2a", 0, 0, 0], ["O", "4i", 0.1317, 0, 0.2252], ["F", "8j", 0.0856, 0.2438, 0.7776]], "relaxed_in": "r²SCAN", "starting_structure": "a calculated one, made by putting other elements into a structure from the Materials Project or the Crystallography Open Database and relaxing it with the learned potential PET-OMat"}, "ground_state": {"method": "r²SCAN", "program": "our DFT code", "energy_above_hull_meV_per_atom": 0, "magnetic_order": "none"}, "run_times": {"this_property": ["Our DFT code, r²SCAN single point with Bader charges (9 atoms, 192 k-points): 14 s on 4 vCPUs (Intel Xeon)."]}}